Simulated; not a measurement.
{"formula": "NiF2", "space_group": "Pbcn", "property": "magnetic ground state among collinear orders", "method": {"name": "r²SCAN+U (U = 2.4 eV on Ni)", "program": "dft", "known_error": "On oxides and halides with a U in our tests, it told rightly whether a magnet has a net moment or is an antiferromagnet in 158 of 184, missed measured ordered moments by 0.3 μB on average, and gave an order to 10 of 11 that really have none. Its competing phases and elements may have used any of our builds. Put on one zero, their energies agreed within 0.13 meV per atom in nine of ten, but about one magnetic run in fifty ended in another state."}, "notes": ["The moments are spins alone, and a site's is that within a sphere whose radius is about 0.4 of its atom's shortest bond.", "In our tests on five chlorides and bromides, the gap in r²SCAN with a U was up to 1.5 eV too narrow. We have tested no fluoride, whose gap may be several eV too narrow."], "caution": "Some of these results are doubtful; see the notes after them.", "values": {"magnetic_order": "antiferromagnetic", "kind_of_order_is_decided_in_this_method": true, "net_moment_μB_per_formula_unit": 0.0, "site_moments_μB": {"Ni": [1.75, -1.75], "F": [0.03, -0.03]}, "list_of_orders": [{"order": "the ground state's order (spins opposed in none of the Ni–Ni pairs at 3.05 Å, all at 3.62 Å and none at 4.74 Å)", "energy_meV_per_magnetic_atom": -17.7}, {"order": "spins opposed in half of the Ni–Ni pairs at 3.05 Å, 3/4 at 3.62 Å and half at 4.74 Å", "energy_meV_per_magnetic_atom": -13.3}, {"order": "spins opposed in none of the Ni–Ni pairs at 3.05 Å, half at 3.62 Å and none at 4.74 Å", "energy_meV_per_magnetic_atom": -9.4}, {"order": "spins opposed in all of the Ni–Ni pairs at 3.05 Å, half at 3.62 Å and none at 4.74 Å", "energy_meV_per_magnetic_atom": -9.4}, {"order": "parallel spins", "energy_meV_per_magnetic_atom": 0}]}, "structure": {"cell": {"a": 4.548, "b": 5.638, "c": 5.122}, "sites": [["Ni", "4c", 0, 0.1458, 0.25], ["F", "8d", 0.2354, 0.1165, 0.5816]], "relaxed_in": "r²SCAN+U (U = 2.4 eV on Ni)", "starting_structure": "a calculated one from the Alexandria database"}, "ground_state": {"method": "r²SCAN+U", "program": "dft", "energy_above_hull_meV_per_atom": 10}, "notes_on_the_results": {"notes": ["By their coarse meshes of k-points, the list's energies can be several meV off.", "The crystal lies 10 meV per atom above another structure of this formula, a measured one (COD 2100985) in space group P4_2/mnm.", "Spins are parallel out to 3.04 Å, and opposed in all of the Ni–Ni pairs at 3.62 Å and in none at 4.55 Å. The spins form alternating (100) layers, 2.3 Å apart.", "This is the lowest state found from 15 collinear starts. The list's distances and energies, per Ni, are from rougher runs with fewer k-points, on the structure relaxed from parallel spins. With the two compared states relaxed and with the full k-points, this state lies 18.1 meV per Ni below parallel spins. The list leaves out further states, from −9.2 up."]}}